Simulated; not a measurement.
{"formula": "RbLiPuCl6", "space_group": "P-31c", "property": "refractive index and optical absorption", "method": {"name": "r²SCAN+rVV10 by independent particles, moved to HSE06's gap, without excitons, local fields, phonons or spin–orbit coupling", "program": "dft", "known_error": "We have no test on magnets, and in our tests on 54 other crystals with direct gaps over 1.2 eV, it missed the refractive index measured below the gap by 3% on average."}, "notes": ["Spin–orbit coupling, which is left out, splits a partly filled f shell, and may change the gap and this spectrum markedly.", "The onsets share the error of HSE06's gap. We have no test on such magnets, and in our tests on four magnetic dioxides of actinides HSE06 missed the measured gap by 0.3 eV on average.", "The remaining notes are on the crystal's structure and ground state.", "A partly filled 5f shell has several states in r²SCAN, and a calculation can end in one that is up to 0.1 eV per atom above the lowest, with another gap and another ranking of the magnetic orders.", "r²SCAN puts the filled 5f levels of plutonium too high and the empty ones too low, so the real gap may be much wider than r²SCAN's, as it was by 1.5 to 2 eV in our tests of three dioxides.", "r²SCAN+rVV10 can choose the wrong magnetic order, or give one to a crystal that really has none."], "caution": "Some of these results are doubtful; see the notes after them.", "structure": {"cell": {"a": 6.701, "c": 14.197}, "sites": [["Rb", "2b", 0, 0, 0], ["Li", "2c", "1/3", "2/3", 0.25], ["Pu", "2d", "2/3", "1/3", 0.25], ["Cl", "12i", -0.0047, 0.3664, 0.6466]], "relaxed_in": "r²SCAN+rVV10", "starting_structure": "a calculated one from the Alexandria database"}, "values": {"refractive_index_at_long_wavelengths": 1.69, "electronic_permittivity": 2.85, "refractive_index_at_589_nm": 1.73, "refractive_index_at_589_nm_by_polarisation": {"across c": 1.74, "along c": 1.7}, "birefringence_at_long_wavelengths": 0.044, "birefringence_at_589_nm": 0.056, "abbe_number": 22, "onset_of_direct_absorption_at_1_per_μm_eV": 2.94, "onset_above_band_gap_eV": 0.03, "onset_of_direct_absorption_at_10_per_μm_eV": 4.12, "direct_absorption_at_589_nm_per_μm": 0, "efficiency_of_an_ideal_solar_cell_0.5_μm_thick_by_direct_absorption_percent": 3.7}, "ground_state": {"method": "r²SCAN+rVV10", "program": "dft", "energy_above_hull_meV_per_atom": 27, "magnetic_order": "ferromagnetic", "kind_of_order_is_decided_in_this_method": false}, "notes_on_the_results": {"notes": ["Every transition is moved up by 1.59 eV, which makes the least direct gap 2.91 eV, as in HSE06. That is also its band gap.", "The transition across r²SCAN+rVV10's least direct gap, at Γ, is forbidden or nearly so: its Kane energy 2|p|²/m is under 0.01 eV. No transition at that point up to 3.0 eV higher has a mean Kane energy of 1 eV.", "Some polarisation reaches 1 per μm at 2.92 eV, and at 3.67 eV all of them do, a spread of 0.75 eV. By axis, it is first reached at 2.93 eV across c and 3.66 eV along c. In between, the strongest absorption falls back to 0.73 per μm, at 3.64 eV.", "Up to 10 eV, the mean ε₂, smoothed by 0.1 eV, has peaks of 0.67 at 4.1 eV, 2.1 at 5.9 eV, 2.1 at 7.4 eV and 2.7 at 8.9 eV.", "Sunlight (AM1.5G) offers 2.4 mA/cm² above the band gap of 2.91 eV, of which a film 500 nm thick on a mirror, with no reflection at its front, absorbs 1.6. With only the radiative loss of a perfect absorber with that gap, a film's efficiency would be 3.7%. That is as uncertain as the absorption near the edge.", "The shift exceeds the gap that it corrects, so the strength of the absorption near the edge is uncertain. Where that absorption is strong, the index is uncertain too, even at long wavelengths. In a magnet one shift for all transitions is crude, and those within an ion's own shell, which colour many such crystals, are missing. Its magnetic order, with its orbitals, has less symmetry than the given structure, and so adds to any difference between polarisations. Domains, or warmth, would average that part out. With Pu, spin–orbit coupling could lower the edge by anything from almost nothing to about 1.2 eV, and no value from this spectrum is corrected for that. If p, d or f levels of Pu form a band edge, spin–orbit coupling mixes them, which can brighten a weak or forbidden transition, though not one that parity forbids, and can shrink the spread between polarisations. r²SCAN+rVV10 misplaces the f levels of Pu, so the transitions from or to them are unreliable.", "The order of its spins splits polarisations that the given structure makes alike, so the spread of the onsets is unsure, and the birefringence may owe something to that order.", "The remaining notes are on the crystal's structure and ground state.", "The ground state's moments on plutonium are the spins alone, without the orbital moments that spin–orbit coupling brings. The real moments on plutonium, and their order, may be quite different, or they may vanish.", "The magnetic order is undecided, since the lowest states are too close to rank with confidence.", "A distortion to a lower symmetry strains the crystal by up to 1.3% and shifts atoms by up to 0.06 Å, which is averaged out in the structure that is given."]}, "run_times": {"this_property": ["HSE06 single point with band energies, 2 runs (18 atoms, 24 k-points, bands at 5 k-points, spin-polarised): 14 to 16 min each on 32 vCPUs (Intel Xeon).", "PBEsol+U single point, 2 runs (18 atoms, 9 k-points, spin-polarised): 18 to 25 s each on 4 vCPUs (Intel Xeon).", "PBEsol+U search for the lowest filling of the orbitals (18 atoms, 9 k-points, spin-polarised, light settings): 79 s on 4 vCPUs (Intel Xeon).", "r²SCAN+rVV10 single point with independent-particle optics, 2 runs (18 atoms, 75 k-points, spin-polarised): 2.4 min (1 k-point for the optics, 53 empty bands) and 18 min (121 empty bands, k·p interpolation between the k-points) on 16 vCPUs (Intel Xeon).", "Together these used 22 vCPU-hours."]}}